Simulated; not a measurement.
{"formula": "PuAl2", "space_group": "Fd-3m", "property": "Bader charges", "method": {"name": "r²SCAN, with Bader's analysis of the density", "program": "our DFT code", "known_error": "In our tests on over 100 crystals, our DFT code's and VASP's mean charges of an element differed by 0.01 e in the median, and by about 0.3 e at most, in perchlorates, where our DFT code's match a calculation with all the electrons."}, "notes": ["A Bader charge is not an oxidation state: in a salt it's usually smaller, and in an alloy it also counts how the atoms share the space.", "Our own script averages the atoms' charges, and gives any maximum of the density on a bond between two like atoms of a non-metal or metalloid to those atoms.", "Electrons between the atoms, as in an electride, count as an atom's unless the density has a maximum there.", "The values leave out spin–orbit coupling.", "The remaining notes are on the crystal's structure and ground state.", "A partly filled 5f shell has several states in r²SCAN, and a calculation can end in one that is up to 0.1 eV per atom above the lowest, with another gap and another ranking of the magnetic orders. In our tests, r²SCAN's volumes for metals with moments on plutonium ran from 6% too small to 10% too large.", "The ground state's moments on plutonium are the spins alone, without the orbital moments that spin–orbit coupling brings. The real moments on plutonium, and their order, may be quite different, and in many such metals they vanish.", "DFT can miss strong correlation in the 5f bands of plutonium, so the real states at the Fermi level may be quite different.", "r²SCAN can give a metal moments that are too large, or that the real one lacks, and can choose the wrong order."], "caution": "The crystal's structure or ground state is in some doubt; see the notes after the results.", "structure": {"origin_choice": 2, "cell": {"a": 7.832}, "sites": [["Pu", "8a", 0.125, 0.125, 0.125], ["Al", "16d", 0.5, 0.5, 0.5]], "relaxed_in": "r²SCAN", "starting_structure": "a calculated one from the Materials Project"}, "values": {"mean_charges_e": {"Pu": 0.79, "Al": -0.39}, "mean_basin_volumes_Å3": {"Pu": 22.9, "Al": 18.6}}, "ground_state": {"method": "r²SCAN", "program": "our DFT code", "energy_above_hull_meV_per_atom": 0, "magnetic_order": "ferromagnetic"}, "notes_on_the_results": {"notes": ["The remaining notes are on the crystal's structure and ground state.", "Spin–orbit coupling takes the ground state's density of states at the Fermi level from 0.64 to 1.01 per eV per atom. So large a change may come from a sharp peak, and is then unreliable."]}, "run_times": {"this_property": ["Our DFT code, r²SCAN single point with Bader charges (6 atoms, 9×9×9 k-mesh, spin-polarised): 32 s on 4 vCPUs (AMD EPYC)."]}}